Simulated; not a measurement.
{"step": "H2O* + O* → 2 OH*", "covered_by": "O*, 12 in the cell, or 11.9 a nm²", "face": "Rh(111)", "about": "Part of a network of reactions for the thermal atomic layer deposition of Rh on itself. The slab was cut from the crystal at rev-vdW-DF2's lattice (a = 3.811 Å), and is 6.6 Å thick, with its lowest 50% of atoms held. In rev-vdW-DF2's tests of this slab with Cl, CO and an adatom, a finer k-mesh than the energies' moved an energy of adsorption by up to 0.01 eV (0.6%), a wider cell (where the site was the same) by 0.04 eV (2.1%), and more held layers by 0.06 eV (3.0%), where the percentages are of those energies' mean size. The clean slab has no moment in rev-vdW-DF2, but r²SCAN+rVV10 has a magnetic state that is 3 meV an atom lower, which isn't used.", "method": "Plane-wave PAW DFT in our DFT code. rev-vdW-DF2 made the structures and vibrations, from starts that learned potentials proposed, and r²SCAN+rVV10, optB88-vdW and RPBE are single points on those structures. optB88-vdW is close kin to rev-vdW-DF2, so their agreement shows little. RPBE has no dispersion, so it binds large fragments too weakly, to the slab and to each other. A star marks what is adsorbed. Energies are electronic, with no zero-point energy unless they say so. PET-MAD ran with D3 dispersion. The slab is Rh64, with its lowest 32 atoms held, in a cell of 1.01 nm² by 22.5 Å, with a dipole correction. Its k-mesh is 2×2 shifted for structures and 3×3 shifted for energies, which are extrapolated from a Gaussian smearing of 0.2 eV. Each energy had a search for lower electronic states. rev-vdW-DF2's also tested for a magnet, and the other methods have spin only where it found one. In a bond or a structure the slab's atoms are marked (s) and the layer's (l), and z is from the slab's highest atom under the layer alone. Atoms count as bonded within 1.22 times the sum of their covalent radii plus 0.1 Å, and hollows of different stacking aren't told apart. Wavenumbers are with the slab held still, so by the reduced mass the stretch of a bond to one of its atoms is too low, by up to about half where that atom is much the lighter. The layer is held still too, so the stretch of a heavy atom's bond to one of its light atoms can be several times too low. The layer's copies are spectators, and whatever the equation names is added to them. Every structure has that same count, which stay whole on the slab but are arranged anew, and its energy is taken against the layer alone, as its own search arranged it, which needn't be the lowest way. What is added can squeeze the spectators into the rest of a small cell, which can cost more than on a wide face at this coverage. Only a metal atom that is added, bare or in a complex, may bond to spectators, and not if one of its ligands is their like. Any other bond to one counts as another species, and so as another step. Whether such a layer would form, or last at a process's temperature, isn't tested here. Each reactant and product is at its lowest found, in a cell of its own with the whole layer.", "the_layer_alone_in_rev-vdW-DF2": {"copies_by_their_bonds": {"O to 3 Rh": 12}}, "search": "The learned potential PET-MAD began 18 scans and 40 guesses with the bonds half made, tried tops in 64 further arrangements of the spectators, and refined the lowest. DFT tried 1 of its lowest paths, and a lower one may exist. Moves between sites, of the spectators too, are taken to be faster than the step.", "known_errors": ["Against 15 barriers of small molecules on Ru, Rh, Ir and NiAl, derived from measurements (three are those of functionals that match molecular beams, one of them RPBE), the mean absolute error was 0.41 eV (46% of the mean size) in rev-vdW-DF2, 0.50 (55%) in r²SCAN+rVV10, 0.35 (39%) in optB88-vdW and 0.16 (18%) in RPBE. On average rev-vdW-DF2 put the 7 from the gas 0.56 eV (77%) too low, the 5 splittings on the surface 0.29 eV (31%) too low and the 3 recombinations 0.28 eV (22%) too high. In rev-vdW-DF2, 29 differences between them of over 0.2 eV (0.87 on average) were 58% off, and 86% had the right sign. So rev-vdW-DF2 missed our pass mark (0.2 eV and 25%, with differences under 50% off and 85% right in sign). RPBE met it. Trends between faces are barely tested. No measured case had a halogen, a precursor or a large ligand, or was on Mo or a silicide.", "That check is of clean faces. Among spectators only two values were checked, water's binding among O on Ru and CO's barrier to burning among O on Rh (with 0.44 of a layer, against the measured 0.5), and the mean absolute error was 0.18 eV (20% of the mean size) in rev-vdW-DF2, 0.33 (37%) in r²SCAN+rVV10, 0.18 (21%) in optB88-vdW and 0.27 (30%) in RPBE. These are too few for a pass.", "A lower arrangement may exist. A fragment that is no step's reactant has seldom had such a start.", "Of 161 random states and tops on covered faces, a search twice as long from another seed found one lower by over 0.1 eV for 29 (18%), by 1.12 eV at most, and only a higher one for 25. It found one for 1 of the 2 that had none.", "In 14 random cases with no spin in the narrower cells, VASP's r²SCAN+rVV10 gave the saddles' heights over their two ends within 0.008 eV of this program's on average (1.0% of their mean size), and 0.04 eV at worst."], "outcome": "The top is a saddle that was converged on DFT's forces, with a negative curvature along its mode. DFT relaxations from its two sides gave the structures before and after it. Those could stop at 0.05 eV/Å, so either may be a shelf and no true minimum.", "top_above_the_reactants_eV": {"covered": {"rev-vdW-DF2": 0.67, "r²SCAN+rVV10": 0.77, "optB88-vdW": 0.73, "RPBE": 0.9, "range": "0.23 eV, 30% of their mean size (0.10 eV without RPBE)"}, "clean": {"rev-vdW-DF2": 0.37, "r²SCAN+rVV10": 0.37, "optB88-vdW": 0.38, "RPBE": 0.46}}, "top_above_the_products_eV": {"covered": {"rev-vdW-DF2": -0.06, "r²SCAN+rVV10": -0.09, "optB88-vdW": -0.02, "RPBE": 0.1, "range": "0.19 eV, of values near zero (0.07 eV without RPBE)"}, "clean": {"rev-vdW-DF2": 0.11, "r²SCAN+rVV10": 0.26, "optB88-vdW": 0.11, "RPBE": -0.07}}, "reaction_energy_eV": {"covered": {"rev-vdW-DF2": 0.73, "r²SCAN+rVV10": 0.86, "optB88-vdW": 0.75, "RPBE": 0.8, "range": "0.13 eV, 17% of their mean size (0.13 eV without RPBE)", "signs": "agree"}, "clean": {"rev-vdW-DF2": 0.26, "r²SCAN+rVV10": 0.11, "optB88-vdW": 0.26, "RPBE": 0.53}}, "rise_of_the_top_from_the_clean_face_eV": {"rev-vdW-DF2": 1.47, "r²SCAN+rVV10": 1.36, "optB88-vdW": 1.48, "RPBE": 1.64, "range": "0.28 eV, 19% of their mean size (0.12 eV without RPBE)", "signs": "agree"}, "rates": {"about": "By transition-state theory, at kT/h over the highest in free energy of the top and the two sides, with no tunnelling, diffusion or count of equivalent paths. Where two fragments meet, a constant is per site, and is to be multiplied by both coverages. The adsorbate's atoms vibrate harmonically on a rigid slab, with imaginary modes and those under 50 cm⁻¹ raised to that, which understates the entropy of what is loosely bound. They leave out the layer's own vibrations and the entropy of its arrangements.", "°C": [200, 300, 400], "forward": {"rev-vdW-DF2_zero_point_change_to_the_top_eV": -0.11, "rev-vdW-DF2_prefactor_over_the_top_at_300_°C_per_s": "1.7e+12", "log10_rate_constant_per_s": {"rev-vdW-DF2": [4.9, 6.3, 7.3], "r²SCAN+rVV10": [3.6, 5.2, 6.3], "optB88-vdW": [4.7, 6.1, 7.1], "RPBE": [3.9, 5.3, 6.3], "range": [1.3, 1.1, 1.0], "range_without_RPBE": [1.3, 1.1, 1.0]}}, "backward": {"rev-vdW-DF2_zero_point_change_to_the_top_eV": -0.1, "rev-vdW-DF2_prefactor_over_the_top_at_300_°C_per_s": "4.8e+12", "log10_rate_constant_per_s": {"rev-vdW-DF2": [13.0, 13.1, 13.1], "r²SCAN+rVV10": [13.0, 13.1, 13.1], "optB88-vdW": [13.0, 13.1, 13.1], "RPBE": [12.6, 12.7, 12.7], "range": [0.4, 0.4, 0.4], "range_without_RPBE": [0.0, 0.0, 0.0]}}}, "in_rev-vdW-DF2": {"apart": {"H2O*": "O to 1 Rh", "O*": "O to 3 Rh", "OH*": "O to 2 Rh"}, "along_the_path": {"before": {"eV_against_the_top_on_the_structures_mesh": -0.33, "parting_O1–H3_Å": 0.98, "forming_H3–O4_Å": 2.24, "bonded": "O to 1 Rh; O to 3 Rh"}, "top": {"eV_against_the_top_on_the_structures_mesh": 0.0, "parting_O1–H3_Å": 1.22, "forming_H3–O4_Å": 1.21, "bonded": "O to 1 Rh; O to 2 Rh"}, "after": {"eV_against_the_top_on_the_structures_mesh": -0.04, "parting_O1–H3_Å": 1.48, "forming_H3–O4_Å": 1.05, "bonded": "O to 1 Rh; O to 2 Rh"}}, "at_the_top": {"bonds_to_the_slab_Å": {"O1–Rh(s)": [2.07], "O4–Rh(s)": [2.01, 2.01]}, "own_bonds_Å": {"O1–H2": 0.98, "O1–H3": 1.22, "H3–O4": 1.21}, "bader_charge_e": -0.66, "bader_charges_e": {"O1": -1.02, "H2": 0.57, "H3": 0.61, "O4": -0.82}, "work_function_eV": {"the_layer_alone": 6.73, "with_it": 6.49}, "wavenumbers_cm-1": "803i 163 178 378 434 544 571 648 812 1313 1502 3593", "to_the_nearest_spectators_Å": ["H2–O(l) 2.29", "O4–O(l) 2.73", "O4–O(l) 2.74"], "structure_Å": "O1 0.00 0.00 1.90; H2 -0.06 -0.90 2.27; H3 -1.08 0.57 1.90; O4 -2.05 1.16 1.49; Rh(s) 0.01 -0.03 -0.17; Rh(s) -1.36 2.22 -0.07; Rh(s) -2.62 0.04 -0.08; O(l) -0.02 -2.91 1.17; O(l) -3.96 -0.74 1.11; O(l) -1.35 3.78 1.12"}}, "notes": ["Where a top lies below the reactants or the products, the barrier is only the rise to the higher of those."], "run_times": ["a search for a fragment's layers with the learned potential PET-MAD (84 atoms): 712 s on 16 vCPUs (AMD EPYC).", "anneals by molecular dynamics, and relaxations with a learned potential, and not DFT (76 atoms): 110 s on one shared H100.", "relaxations with a learned potential, and not DFT (76 atoms): 1 s on one shared H100.", "rev-vdW-DF2 relaxation of a slab in our DFT code, 5 runs (76 atoms): 27 to 58 s each on 16 vCPUs (AMD EPYC, Intel Xeon).", "rev-vdW-DF2 single point on a slab in our DFT code, with a search for lower electronic states, 3 runs (76 to 80 atoms): 16 to 694 s each on 16 vCPUs (AMD EPYC, Intel Xeon).", "a search for a fragment's poses with the learned potential PET-MAD (67 atoms): 63 s on 16 vCPUs (AMD EPYC).", "a search for a step's saddles with the learned potential PET-MAD, 2 runs (68 to 80 atoms): 476 to 923 s each on 16 vCPUs (AMD EPYC, Intel Xeon).", "a search for a fragment's poses among spectators with the learned potential PET-MAD (79 atoms): 121 s on 16 vCPUs (AMD EPYC).", "rev-vdW-DF2 search for a saddle and its ends in our DFT code, with the learned potential PET-MAD choosing the steps (80 atoms): 642 s on 16 vCPUs (Intel Xeon).", "r²SCAN+rVV10 single point on a slab in our DFT code, with a search for lower electronic states, 2 runs (76 to 80 atoms): 114 to 311 s each on 16 vCPUs (AMD EPYC, Intel Xeon).", "optB88-vdW single point on a slab in our DFT code, with a search for lower electronic states, 2 runs (76 to 80 atoms): 37 to 76 s each on 16 vCPUs (AMD EPYC, Intel Xeon).", "RPBE single point on a slab in our DFT code, with a search for lower electronic states, 2 runs (76 to 80 atoms): 30 to 37 s each on 16 vCPUs (AMD EPYC).", "rev-vdW-DF2 force constants of an adsorbate by finite differences in our DFT code (80 atoms): 707 s on 16 vCPUs (Intel Xeon)."]}